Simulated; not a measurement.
{"defect": "a vacancy of O", "passivant": "H", "place": "5.9 Å into the monoclinic HfO₂ from interface 1, monoclinic HfO₂(001) under amorphous SiO₂", "stack": "monoclinic HfO₂(001) on amorphous SiO₂", "series": ["the passivants of one O vacancy (at O52, a vacancy of O) in a stack of monoclinic HfO₂(001) on amorphous SiO₂, by the passivant", "H at the O vacancy of monoclinic HfO₂ in a stack of monoclinic HfO₂(001) on amorphous SiO₂, by its depth at interface 1, monoclinic HfO₂(001) under amorphous SiO₂"], "model": "The clean cell has 267 atoms and is 11.5 × 11.6 Å in the plane. It repeats 13 Å of monoclinic HfO₂ and 14 Å of amorphous SiO₂, with no vacuum. The periodic stack has 13 Å of monoclinic HfO₂(001), at its own lattice, and 14 Å of amorphous SiO₂, with two abrupt interfaces and no hydrogen. The glass was melted and quenched between the crystal's faces, with springs to keep the crystal whole, on the learned potential NEP89, and then annealed on the learned potential PET-MAD, while a restraint kept the layers from polarising along the normal. This one was chosen from 8 that r²SCAN relaxed, by their energies, gaps, built-in fields and odd coordinations. r²SCAN aged it by keeping whichever of 377 local disturbances lowered it, and relaxed its atoms and its period. It is one model of many possible local structures.", "method": "Plane-wave PAW DFT in our DFT code, with waves that fade out about a cutoff of 510 eV and end at 561, the one k-point (¼, ¼, ¼) and 0.01 eV of Gaussian smearing. The meta-GGA r²SCAN and the screened hybrid HSE06 each relaxed all the atoms, at a fixed lattice. The learned potential PET-MAD, which knows no charge, relaxed 36 starts of the bare defect and 44 with the passivant, and proposed their forms. Rough neutral single points, and then the relaxed states' orbitals, suggested which charges could be stable with the Fermi level between about -0.3 and 5.9 eV on HSE06's scale below. No charge past ±4 was tried, nor past ±2 in a cell that differs from the clean one only by an O atom or an added H. r²SCAN relaxed the likeliest forms, and any that were built by rule, with the charge +2, +1, 0, −1 or −2 when bare and +3, +2, +1, 0 or −1 with the passivant. In each charge that the bare defect or the passivated one held, it also relaxed any new form among the lowest two that another learned potential found from those forms and 32 or more distortions. For the bare and the passivated defect that search had two rounds, whose starts and forms are counted together, repeats included. The second had more and other distortions, and handed up to twice as many forms to r²SCAN. HSE06 relaxed the lowest of them, and further starts. Each charge's lowest state was then solved again with a free spin and a search for lower electronic states. A charge counts only if it stays at the defect, and its periodic images are removed by this study's own solution of Komsa and Pasquarello's model for layered dielectrics. The single points are only of the charges that HSE06 holds. So small a cell can't show a shallow level. A layer's band edges are calculated apart, in the same functional on a k-mesh, and lined up by the potential at its inner atoms. They are the bulk material's, and lack a thin layer's confinement, though a monolayer's are those of the lone sheet. A crystal's have r²SCAN's shift from spin–orbit coupling, which nothing else has, and a glass's lie in the tails of its bands. No energy has vibrations or temperature.", "known_errors": "Against 10 measured activation energies of H₂'s reaction with dangling bonds and of the H's loss, with zero-point terms, HSE06 was 0.35 eV off on average (16% of their size). That missed our marks, but beat predicting no change between like cases. The others' mean misses were: HISS 0.36 eV (17%), r²SCAN 0.39 eV (18%). At the Si and Ge of a channel, its barriers counted from H₂ in the gas were on average 0.33 eV too low (21%), and its energies to free an H atom 0.48 eV too high (18%). Some of the measured barriers count from H₂ dissolved in the oxide, which could move that first error by 0.1 eV (6%) either way. Those are all in Si, SiGe, SiC or SiO₂, and no other material's, passivant's or step's energy was checked. r²SCAN's anharmonic X–H stretches were on average 2.6% from 12 measured ones, some of them on free surfaces. That failed our check, as it did no better between like cases than predicting no change. Against 10 measured levels of dangling bonds at Si and SiC under SiO₂, HSE06 was 0.58 eV off on average (28% of the gap). That failed our check, as it did no better between like cases than predicting no change. On Si its +1/0 levels were on average 0.31 eV too low (28%), and its 0/−1 levels 0.13 eV too high (12%). On SiC those of a C adatom over a second-layer C, which may not be the measured centre, were 2.01 eV too high (62%). Against 46 measured levels of main-group defects in bulk crystals, placed in the middle of such stacks' channels, HSE06 gave a value for 43, and was 0.13 eV off on average (7% of the gap). That missed our marks, but beat predicting no change between like cases. Against 24 measured levels of transition metals placed likewise, HSE06 was 0.18 eV off on average (13% of the gap). That passed our check. Against 9 measured levels in insulators, which are less surely assigned, HSE06 gave a value for 7, and was 0.54 eV off on average (8% of the insulator's calculated gap), mostly too low. That missed our marks, but beat predicting no change between like cases. Against 36 measured valence offsets at insulators, HSE06 was 0.73 eV off on average (36% of their size), mostly too low. That missed our marks, but beat predicting no change between like cases. HSE06's isotropic hyperfine couplings were a median of 22% from 9 measured ones. That missed our marks, but beat predicting no change between like cases. This stack's HSE06 barrier for holes from monoclinic HfO₂ into amorphous SiO₂, as a mean over its interfaces, is 0.44 eV (43%) under the median of 2 laboratories' measurements. A 4×4 k-mesh moved r²SCAN's formation energies of seven defects by up to 0.03 eV (about 1%) in a stack on Si that is 12 Å wide, and a Si vacancy's by 0.18 eV (about 5%) in one of 11 Å. The search for forms had one round unless the method says two, and it can miss a lower one, above all in a glass. After one round, a harder search put some charge over 0.1 eV lower in r²SCAN in 18 of 70 random defects, by 0.55 eV on average (19% of those formation energies) and up to 1.3. After two, a third round did so in 8 of 50 others, by 0.47 eV on average (23% of those formation energies) and up to 1.0. A state with fewer than two unpaired electrons had our DFT code's light search for lower electronic states, and its standard one lowered none of 180 such states. In 139 defects, VASP's r²SCAN levels on the same structures differed by 0.02 eV on average (0.8% of the first layer's HSE06 gap). In 73 cases drawn at random, a wider search from another seed found a passivated form over 0.1 eV lower in r²SCAN for 21, by up to 3.44 eV (74% of its binding energy). In 69 cases, VASP's r²SCAN binding energy on the same structures differed by 0.03 eV on average (0.5%).", "notes": ["In HSE06's charge +3 the passivant has left the vacancy's neighbours, and bonds only to O92. That charge's energies and levels are those of the open vacancy with the passivant beside it.", "In HSE06's charge +2 the passivant has left the vacancy's neighbours, and bonds only to O92. That charge's energies and levels are those of the open vacancy with the passivant beside it.", "The lone interstitial: In HSE06's charge +1 it brings the new bond O88–H268. In HSE06's charge −1 it brings the new bonds Hf23–H268, Hf33–H268 and Hf38–H268.", "With the passivant: In HSE06 these atoms have left their sites in the clean stack, by up to 1.6 Å: in charge −1, H268. The energies and levels of such a charge include that rearrangement.", "With the passivant: In charge +3 it lies 4.1 Å into the monoclinic HfO₂ from interface 1, monoclinic HfO₂(001) under amorphous SiO₂.", "With the passivant: In charge +2 it lies 4.0 Å into the monoclinic HfO₂ from interface 1, monoclinic HfO₂(001) under amorphous SiO₂.", "With the passivant: In charge −1 it lies 4.9 Å into the monoclinic HfO₂ from interface 1, monoclinic HfO₂(001) under amorphous SiO₂."], "conventions": "Edges, levels and orbitals count from each functional's own valence edge of monoclinic HfO₂, where that layer comes nearest to the bare defect, though a lone interstitial inside that layer counts from the edge at its own place. A built-in field makes that edge vary with depth, which moves any energy that changes the charge. A binding energy is what it takes to remove the passivant, and a reaction energy is negative where passivation gives energy off. An energy at an edge or at mid-gap has the Fermi level there in monoclinic HfO₂, and each defect in its lowest held charge. Atoms keep their numbers in the clean stack, added ones follow those, and z runs across the layers. Each near atom is at its periodic image nearest the defect, so a bond may cross the cell's edge. An IAO charge is an atom's charge in our DFT code's intrinsic atomic orbitals.", "band_edges_eV": {"HSE06": {"monoclinic HfO₂": {"valence": 0.0, "conduction": 5.68}, "amorphous SiO₂": {"valence": -0.56, "conduction": 6.91}}, "HISS": {"monoclinic HfO₂": {"valence": 0.0, "conduction": 6.51}, "amorphous SiO₂": {"valence": -0.64, "conduction": 7.9}}, "TASK": {"monoclinic HfO₂": {"valence": 0.0, "conduction": 5.51}, "amorphous SiO₂": {"valence": -0.49, "conduction": 8.01}}, "r²SCAN": {"monoclinic HfO₂": {"valence": 0.0, "conduction": 4.58}, "amorphous SiO₂": {"valence": -0.47, "conduction": 5.9}}, "G₀W₀ from HSE06, in the bulk crystal, on HSE06's scale, with no like correction to the defect's levels": {"known_error": "G₀W₀'s edges aren't shown to be better than the hybrids'. It has no vertex terms or vibrations, its gap of Si is 1.41 eV, or 26% over the 1.12 measured at room temperature, and a start from r²SCAN made seven crystals' gaps 6 to 15% narrower.", "monoclinic HfO₂": {"valence": -0.84, "conduction": 5.76}}}, "binding_energy_eV": {"against a free H atom": {"with both in charge +2": {"HSE06": 1.27, "HISS": 1.29, "r²SCAN": 1.3}, "with both in charge +1": {"HSE06": 3.77, "HISS": 3.87, "r²SCAN": 3.87}, "with both in charge 0": {"HSE06": 2.57, "HISS": 2.56, "r²SCAN": 2.78}, "with both in charge −1": {"HSE06": 2.91, "HISS": 2.97, "r²SCAN": 2.98}, "at the valence edge": {"HSE06": 4.73, "HISS": 5.32, "r²SCAN": 4.02}, "at mid-gap": {"HSE06": 3.04, "HISS": 2.99, "r²SCAN": 3.36}, "at the conduction edge": {"HSE06": 2.79, "HISS": 2.84, "r²SCAN": 2.98}}, "against interstitial H, as found at one place 4.7 Å into the monoclinic HfO₂": {"at the valence edge, where HSE06 gives that the charge +1": {"HSE06": -0.18}, "at mid-gap, where HSE06 gives that the charge +1": {"HSE06": 0.97, "r²SCAN": 1.47}, "at the conduction edge, where HSE06 gives that the charge −1": {"HSE06": 0.27, "r²SCAN": 0.67}}}, "reaction_energy_at_mid-gap_eV": {"exchanging atoms with H₂ molecules": {"HSE06": -0.78, "HISS": -0.72, "r²SCAN": -1.02}}, "effect on the gap of monoclinic HfO₂": {"bare, it has a deep level in the gap; with the passivant, it has a deep level in the gap, but in charge +3 the passivant has left the vacancy": ["HSE06", "HISS", "TASK", "r²SCAN"]}, "lowest_held_charges_as_the_Fermi_level_rises_through_that_gap": {"bare": {"HSE06": ["+2", "+1", "0", "−1", "−2"], "HISS": ["+2", "+1", "0", "−1", "−2"], "TASK": ["+2", "+1", "0", "−1", "−2"], "r²SCAN": ["+2", "+1", "0", "−1"]}, "passivated": {"HSE06": ["+3", "+1", "−1"], "HISS": ["+3", "+1", "−1"], "TASK": ["+3", "+1", "−1"], "r²SCAN": ["+3", "+1", "−1"]}}, "charge_transition_levels_eV": {"bare": {"+2/+1": {"HSE06": 3.57, "HISS": 4.14, "TASK": 3.26, "r²SCAN": 2.8}, "+1/0": {"HSE06": 4.05, "HISS": 4.69, "TASK": 3.75, "r²SCAN": 3.33}, "0/−1": {"HSE06": 5.43, "HISS": 6.19, "TASK": 5.12, "r²SCAN": 4.57}, "−1/−2": {"HSE06": 5.56, "HISS": 6.38, "TASK": 5.19, "r²SCAN": 4.73}}, "passivated": {"+3/+2, which are never the lowest together in HSE06": {"HSE06": 3.47, "HISS": 4.03, "TASK": 3.2, "r²SCAN": 2.72}, "+3/+1": {"HSE06": 2.27, "HISS": 2.79, "TASK": 1.7, "r²SCAN": 1.48}, "+2/+1, which are never the lowest together in HSE06": {"HSE06": 1.07, "HISS": 1.56, "TASK": 0.21, "r²SCAN": 0.24}, "+1/0, which are never the lowest together in HSE06": {"HSE06": 5.25, "HISS": 5.99, "TASK": 5.01, "r²SCAN": 4.41}, "+1/−1": {"HSE06": 5.17, "HISS": 5.89, "TASK": 4.86, "r²SCAN": 4.39}, "0/−1, which are never the lowest together in HSE06": {"HSE06": 5.08, "HISS": 5.78, "TASK": 4.7, "r²SCAN": 4.37}}}, "agreement_of_the_functionals": {"spread_of_the_binding_energy_at_mid-gap": "0.37 eV, or 12% of HSE06's binding energy", "all_give_the_reaction_with_the_elements_one_sign": true}, "bare_at_mid-gap_in_HSE06": [{"charge": "+2", "net_spin_moment_mu_B": 0, "atoms": [{"atom": "Hf23", "bonds_angstrom": {"O59": 2.033, "O77": 2.042, "O82": 2.058, "O61": 2.095, "O69": 2.12, "O79": 2.155}, "iao_charge": 1.53, "iao_charge_in_the_clean_stack": 1.55}, {"atom": "Hf27", "bonds_angstrom": {"O67": 2.005, "O53": 2.022, "O64": 2.102, "O74": 2.114, "O89": 2.158, "O73": 2.186}, "iao_charge": 1.53, "iao_charge_in_the_clean_stack": 1.55}, {"atom": "Hf33", "bonds_angstrom": {"O92": 2.022, "O89": 2.038, "O108": 2.046, "O79": 2.126, "O114": 2.13, "O70": 2.157}, "iao_charge": 1.53, "iao_charge_in_the_clean_stack": 1.54}], "distances_across_the_defect_angstrom": {"Hf27–Hf33": 3.6, "Hf23–Hf33": 3.89, "Hf23–Hf27": 4.4}, "largest_move_of_a_host_atom_angstrom": {"within 5 Å": 0.39}, "localised_orbitals": [{"eV": 4.58, "spin": "both", "filling": 0.0, "share_on_the_near_atoms": 0.84, "largest_shares": {"Hf27": 0.26, "Hf33": 0.13, "O79": 0.09, "Hf23": 0.08}}], "included_correction_for_periodic_images_eV": 0.08}], "passivated_in_HSE06": [{"charge": "+3", "net_spin_moment_mu_B": 0, "atoms": [{"atom": "H268", "bonds_angstrom": {"O92": 0.969}, "iao_charge": 0.38}], "new_bonds_angstrom": {"O92–H268": 0.97}, "largest_move_of_a_host_atom_angstrom": {"within 5 Å": 0.47, "beyond": 0.19}, "localised_orbitals": [{"eV": 4.44, "spin": "both", "filling": 0.0, "share_on_the_near_atoms": 0.46, "largest_shares": {"Hf27": 0.26, "Hf33": 0.12, "O79": 0.07, "Hf23": 0.07}}], "included_correction_for_periodic_images_eV": 0.19}, {"charge": "+2", "net_spin_moment_mu_B": 1, "atoms": [{"atom": "H268", "bonds_angstrom": {"O92": 0.972}, "iao_charge": 0.37}, {"atom": "Hf27", "bonds_angstrom": {"O53": 2.02, "O67": 2.079, "O64": 2.116, "O89": 2.188, "O74": 2.194, "O73": 2.223}, "iao_charge": 1.38, "iao_charge_in_the_clean_stack": 1.55}], "new_bonds_angstrom": {"O92–H268": 0.97}, "largest_move_of_a_host_atom_angstrom": {"within 5 Å": 0.4}, "hirshfeld_spins": {"Hf27": 0.31, "Hf33": 0.21, "Hf23": 0.18}, "hyperfine_couplings_MHz": [{"atom": "Hf27", "isotope": "Hf-177", "isotropic": 158.3, "principal_values": [143.7, 148.3, 182.8]}, {"atom": "Hf23", "isotope": "Hf-177", "isotropic": 69.4, "principal_values": [62.0, 64.6, 81.5]}, {"atom": "Hf33", "isotope": "Hf-177", "isotropic": 46.4, "principal_values": [36.7, 39.8, 62.8]}, {"atom": "O79", "isotope": "O-17", "isotropic": -14.7, "principal_values": [-23.1, -10.6, -10.3]}], "localised_orbitals": [{"eV": 2.62, "spin": "up", "filling": 1.0, "share_on_the_near_atoms": 0.53, "largest_shares": {"Hf27": 0.26, "Hf33": 0.15, "Hf23": 0.12, "O79": 0.07}}, {"eV": 4.71, "spin": "down", "filling": 0.0, "share_on_the_near_atoms": 0.53, "largest_shares": {"Hf27": 0.22, "Hf23": 0.14, "O79": 0.06}}], "included_correction_for_periodic_images_eV": 0.08}, {"charge": "+1", "net_spin_moment_mu_B": 0, "atoms": [{"atom": "H268", "bonds_angstrom": {"Hf27": 2.083, "Hf33": 2.195, "Hf23": 2.246}, "bond_angles_degrees": [105.2, 109.8, 144.6], "iao_charge": -0.34}], "new_bonds_angstrom": {"Hf23–H268": 2.25, "Hf27–H268": 2.08, "Hf33–H268": 2.19}, "largest_move_of_a_host_atom_angstrom": {"within 5 Å": 0.15, "beyond": 0.09}, "included_correction_for_periodic_images_eV": 0.02, "near_atoms_angstrom": {"H268": [-0.03, -0.04, -0.04], "Hf27": [0.97, -1.84, -0.38], "Hf33": [-1.14, -0.34, 1.83], "Hf23": [-0.53, 1.96, -0.92], "O79": [-1.86, 1.36, 0.72], "O89": [-0.09, -2.06, 1.49], "O92": [0.6, 0.46, 2.48], "O82": [-0.13, 0.84, -2.61], "O53": [-0.81, -2.45, -1.12], "O73": [2.55, -0.92, 0.86], "O59": [1.48, 2.13, -1.19], "O64": [2.16, -0.74, -1.77], "O70": [-2.75, -1.14, 0.6], "O69": [-2.42, 1.62, -1.83], "Hf36": [2.61, 0.72, 2.2], "O61": [-0.45, 3.53, 0.5], "O88": [2.2, 2.54, 1.37]}}, {"charge": "0", "net_spin_moment_mu_B": 1, "atoms": [{"atom": "H268", "bonds_angstrom": {"Hf27": 2.096, "Hf23": 2.132, "Hf33": 2.184}, "bond_angles_degrees": [105.0, 110.3, 143.2], "iao_charge": -0.32}, {"atom": "Hf23", "bonds_angstrom": {"O82": 2.067, "O59": 2.103, "H268": 2.132, "O69": 2.176, "O61": 2.187, "O79": 2.223, "O77": 2.264}, "iao_charge": 1.28, "iao_charge_in_the_clean_stack": 1.55}], "new_bonds_angstrom": {"Hf23–H268": 2.13, "Hf27–H268": 2.1, "Hf33–H268": 2.18}, "largest_move_of_a_host_atom_angstrom": {"within 5 Å": 0.15, "beyond": 0.06}, "hirshfeld_spins": {"Hf23": 0.39, "Hf29": 0.13, "Hf13": 0.08}, "hyperfine_couplings_MHz": [{"atom": "Hf23", "isotope": "Hf-177", "isotropic": -52.8, "principal_values": [-68.6, -55.7, -34.1]}, {"atom": "H268", "isotope": "H-1", "isotropic": -16.5, "principal_values": [-25.0, -16.2, -8.3]}, {"atom": "Hf29", "isotope": "Hf-177", "isotropic": -16.4, "principal_values": [-20.9, -18.6, -9.7]}, {"atom": "O69", "isotope": "O-17", "isotropic": -0.1, "principal_values": [-12.3, 4.9, 7.2]}], "localised_orbitals": [{"eV": 4.61, "spin": "up", "filling": 1.0, "share_on_the_near_atoms": 0.68, "largest_shares": {"Hf23": 0.29, "H268": 0.11, "Hf29": 0.09, "O69": 0.08}}], "included_correction_for_periodic_images_eV": 0.0}, {"charge": "−1", "net_spin_moment_mu_B": 0, "atoms": [{"atom": "H268", "bonds_angstrom": {"Hf23": 1.9, "Hf33": 1.976}, "bond_angles_degrees": [110.5], "iao_charge": -0.23}], "new_bonds_angstrom": {"Hf23–H268": 1.9, "Hf33–H268": 1.98}, "largest_move_of_a_host_atom_angstrom": {"within 5 Å": 0.35, "beyond": 0.08}, "localised_orbitals": [{"eV": 0.67, "spin": "both", "filling": 1.0, "share_on_the_near_atoms": 0.76, "largest_shares": {"H268": 0.31, "O92": 0.22, "O241": 0.09, "O79": 0.07}}, {"eV": 3.72, "spin": "both", "filling": 1.0, "share_on_the_near_atoms": 0.8, "largest_shares": {"Hf27": 0.19, "Hf33": 0.18, "Hf23": 0.17, "H268": 0.14}}], "included_correction_for_periodic_images_eV": 0.02}], "hydrogen's_vibrations_in_r²SCAN": {"charge": "+1", "harmonic_modes_of_its_H_with_all_other_atoms_held_per_cm": [760, 1061, 1314], "their_zero_point_energy_eV": {"H": 0.194, "D": 0.137}}, "higher_forms_with_the_passivant": {"charge +3": {"HSE06": [{"eV_higher": 0.07, "net_spin_moment_mu_B": 0, "new_bonds_angstrom": {"Hf18–H268": 2.36, "O53–H268": 0.99}}], "r²SCAN": [{"eV_higher": 0.09, "net_spin_moment_mu_B": 0, "new_bonds_angstrom": {"Hf18–H268": 2.37, "O53–H268": 0.99}}, {"eV_higher": 0.52, "net_spin_moment_mu_B": 0, "new_bonds_angstrom": {"O89–H268": 0.98}}]}, "charge +2": {"r²SCAN": [{"eV_higher": 0.08, "net_spin_moment_mu_B": 1, "new_bonds_angstrom": {"O82–H268": 0.97}}, {"eV_higher": 0.11, "net_spin_moment_mu_B": 1, "new_bonds_angstrom": {"O53–H268": 0.98}}, {"eV_higher": 0.39, "net_spin_moment_mu_B": 1, "new_bonds_angstrom": {"O89–H268": 0.97}}]}, "charge +1": {"r²SCAN": [{"eV_higher": 2.92, "net_spin_moment_mu_B": 0, "new_bonds_angstrom": {"O92–H268": 0.97}}, {"eV_higher": 3.0, "net_spin_moment_mu_B": 0, "new_bonds_angstrom": {"O92–H268": 0.98}}, {"eV_higher": 3.27, "net_spin_moment_mu_B": 0, "new_bonds_angstrom": {"O89–H268": 0.97}}]}, "charge 0": {"r²SCAN": [{"eV_higher": 2.71, "net_spin_moment_mu_B": 1, "new_bonds_angstrom": {"O92–H268": 0.97}}]}, "charge −1": {"HSE06": [{"eV_higher": 0.06, "net_spin_moment_mu_B": 0, "new_bonds_angstrom": {"Hf13–H268": 2.28, "Hf23–H268": 1.92, "Hf29–H268": 2.4}}], "r²SCAN": [{"eV_higher": 0.07, "net_spin_moment_mu_B": 0, "new_bonds_angstrom": {"Hf13–H268": 2.26, "Hf23–H268": 1.91, "Hf29–H268": 2.47}}, {"eV_higher": 0.18, "net_spin_moment_mu_B": 0, "new_bonds_angstrom": {"Hf23–H268": 2.03, "Hf27–H268": 2.17, "Hf33–H268": 2.2}}, {"eV_higher": 2.69, "net_spin_moment_mu_B": 0, "new_bonds_angstrom": {"O92–H268": 0.97}}, {"eV_higher": 3.02, "net_spin_moment_mu_B": 0, "new_bonds_angstrom": {"O82–H268": 0.98}}, {"eV_higher": 3.35, "net_spin_moment_mu_B": 0, "new_bonds_angstrom": {"O89–H268": 0.97}}]}}, "run_times": ["r²SCAN relaxation in our DFT code, 75 runs (266 to 268 atoms): 128 to 4,519 s each on 16 vCPUs (AMD EPYC, AMD EPYC 9755, Intel Xeon, Intel Xeon 6975P-C).", "search of the defect's forms with the learned potential PET-MAD, 6 runs (266 to 268 atoms): 100 to 356 s each on 16 vCPUs (AMD EPYC, Intel Xeon).", "r²SCAN single point with a search for lower states in our DFT code, 16 runs (266 to 268 atoms): 170 to 480 s each on 32 vCPUs (AMD EPYC, Intel Xeon).", "r²SCAN rough single points on the proposed forms in our DFT code, 10 runs (266 to 268 atoms): 84 to 274 s each on 16 vCPUs (AMD EPYC).", "relaxations with a learned potential, and not DFT, 27 runs (266 to 268 atoms): 6 to 29 s each on one shared H100.", "HSE06 relaxation in our DFT code, 8 runs (267 atoms): 354 to 851 s each on 32 vCPUs (AMD EPYC, Intel Xeon).", "HSE06 single point with a search for lower states in our DFT code, 8 runs (266 to 268 atoms): 58 to 76 s each on one H200.", "HSE06 relaxation in our DFT code, 10 runs (266 to 268 atoms): 22 to 47 s each on one H200.", "HISS single point with a search for lower states in our DFT code, 6 runs (266 to 267 atoms): 78 to 118 s each on one H200.", "TASK single point with a search for lower states in our DFT code, 5 runs (266 atoms): 196 to 1,435 s each on 32 vCPUs (AMD EPYC, Intel Xeon).", "TASK single point with a search for lower states in our DFT code (267 atoms): 20 s on one H200.", "HSE06 single point with a search for lower states in our DFT code, 6 runs (267 to 268 atoms): 61 to 72 s each on one H100.", "HISS single point with a search for lower states in our DFT code, 5 runs (267 atoms): 75 to 96 s each on one H100.", "TASK single point with a search for lower states in our DFT code, 5 runs (267 atoms): 19 to 32 s each on one H100.", "r²SCAN displacements of hydrogen in our DFT code (267 atoms): 508 s on 16 vCPUs (AMD EPYC 9755)."]}